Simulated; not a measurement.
{"formula": "C18H26MgN8O10S2", "space_group": "P-1", "property": "spin–orbit splittings at the band edges", "method": {"name": "r²SCAN with spin–orbit coupling", "program": "dft", "known_error": "In our tests on 11 semiconductors with no atom heavier than tellurium, r²SCAN's split-off energies were typically 5% under the measured ones (in Carrier and Wei, arXiv:cond-mat/0403409), while its gaps are usually too narrow, and its spin splittings have had only one test against measurement (Sakano et al., arXiv:1205.3005)."}, "notes": ["The bands, and so the gap, were made self-consistent with spin–orbit coupling, with no atom moved.", "The crystal has an inversion, which with time reversal keeps every level twofold, so no band's spins are split.", "Coordinates of k are in the reciprocal axes of the conventional cell.", "The remaining notes are on the crystal's structure and ground state.", "In a crystal of molecules, the gap in r²SCAN+rVV10 was typically 35 to 45% narrower than by G₀W₀ in our tests."], "values": {"r²SCAN_gap_without_the_coupling_eV": 3.61, "r²SCAN_gap_with_the_coupling_eV": 3.61, "valence_top_at": "zone-boundary point k = (0, 0, 0.5)", "conduction_bottom_at": "zone-boundary point k = (0, 0.5, 0)", "valence_spin_splitting_meV": 0, "valence_spin_splitting_coefficient_α_eV_Å": 0, "conduction_spin_splitting_meV": 0, "conduction_spin_splitting_coefficient_α_eV_Å": 0}, "structure": {"cell": {"a": 6.712, "b": 7.385, "c": 13.131, "alpha": 90.93, "beta": 96.84, "gamma": 101.8}, "sites": [["Mg", "1a", 0, 0, 0], ["C", "2i", 0.0464, 0.4802, 0.7267], ["C", "2i", 0.1722, 0.8728, 0.4063], ["C", "2i", 0.1954, 0.6921, 0.4219], ["C", "2i", 0.2311, 1.0029, 0.4877], ["C", "2i", 0.2835, 0.6415, 0.5158], ["C", "2i", 0.3154, 0.954, 0.5823], ["C", "2i", 0.3445, 0.7744, 0.5953], ["C", "2i", 0.412, 0.4654, 0.8365], ["C", "2i", 0.4254, 0.6511, 0.1424], ["O", "2i", 0.062, 0.2759, 0.9733], ["O", "2i", 0.2247, 0.9427, 0.9144], ["O", "2i", 0.224, 0.0523, 0.1248], ["O", "2i", 0.259, 0.5725, 0.0921], ["O", "2i", 0.47, 0.8167, 0.1766], ["N", "2i", 0.054, 0.6396, 0.7768], ["N", "2i", 0.1135, 0.2992, 0.2631], ["N", "2i", 0.126, 0.553, 0.3423], ["N", "2i", 0.2231, 0.4107, 0.3337], ["H", "2i", 0.0586, 0.6744, 0.0537], ["H", "2i", 0.1427, 0.3674, 0.025], ["H", "2i", 0.1109, 0.9125, 0.3318], ["H", "2i", 0.1918, 0.8299, 0.8705], ["H", "2i", 0.1959, 0.1166, 0.1851], ["H", "2i", 0.2129, 0.1436, 0.4757], ["H", "2i", 0.3032, 0.5007, 0.526], ["H", "2i", 0.323, 0.0321, 0.8822], ["H", "2i", 0.3101, 0.9625, 0.1461], ["H", "2i", 0.3416, 0.4812, 0.9061], ["H", "2i", 0.3635, 0.0556, 0.6455], ["H", "2i", 0.4163, 0.7369, 0.6679], ["H", "2i", 0.4804, 0.6019, 0.812], ["S", "2i", 0.2196, 0.3371, 0.7389]], "relaxed_in": "r²SCAN+rVV10", "starting_structure": "a measured one from the Crystallography Open Database"}, "ground_state": {"method": "r²SCAN+rVV10", "program": "dft", "energy_above_hull_meV_per_atom": 218, "magnetic_order": "none"}, "notes_on_the_results": {"notes": ["Without the coupling, neither edge is a threefold level that lies clear of the other bands, so no split-off energy is given.", "The remaining notes are on the crystal's structure and ground state.", "Its volume ends 6% smaller than in the measured structure from which it began. The calculation leaves out thermal and zero-point expansion."]}, "run_times": {"this_property": ["r²SCAN single point, 2 runs (65 atoms): 16 s (18 k-points) and 38 s (72 k-points) on 16 vCPUs (Intel Xeon).", "r²SCAN single point with band energies, 2 runs (65 atoms, 18 k-points): 38 s (bands at 67 k-points) and 53 s (bands at 87 k-points) on 16 vCPUs (Intel Xeon).", "r²SCAN+SOC single point with band energies (65 atoms, 18 k-points, with a search for the band edges over many further k-points): 44 s on 16 vCPUs (Intel Xeon).", "Together these used 50 vCPU-minutes."]}}